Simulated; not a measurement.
{"formula": "Zr2Cu3Ga", "space_group": "Fmmm", "property": "electric field gradients and quadrupole couplings", "method": {"name": "r²SCAN", "program": "dft", "known_error": "In our tests on 74 crystals, 83 quadrupole couplings of various elements lay typically 10% from the measured ones, and within 25% four times in five, though small ones can be far off."}, "notes": ["The gradients are for atoms at rest. Vzz is the tensor's principal value of largest size. A coupling is the size of eQVzz/h, for the isotope's tabulated quadrupole moment Q (Stone, IAEA, INDC(NDS)-0833, 2021). A site's number counts its element's sites in the structure's order."], "caution": "Some of these results are doubtful; see the notes after them.", "structure": {"cell": {"a": 6.001, "b": 8.542, "c": 14.799}, "sites": [["Zr", "8f", 0.25, 0.25, 0.25], ["Zr", "8g", 0.2423, 0, 0], ["Cu", "8i", 0, 0, 0.1665], ["Cu", "16m", 0, 0.2505, 0.0831], ["Ga", "8i", 0, 0, 0.3339]], "relaxed_in": "r²SCAN", "starting_structure": "a calculated one from the Alexandria database"}, "values": {"sites": {"Zr1": {"Vzz_1e21_V_per_m2": -4.19, "asymmetry": 0.29, "isotope": "91Zr", "quadrupole_coupling_size_MHz": 17.9, "highest_NQR_line_MHz": 5.27}, "Zr2": {"Vzz_1e21_V_per_m2": 0.96, "asymmetry": 0.2, "isotope": "91Zr", "quadrupole_coupling_size_MHz": 4.1, "highest_NQR_line_MHz": 1.22}, "Cu1": {"Vzz_1e21_V_per_m2": 4.29, "asymmetry": 0.21, "Vzz_axis": "along a", "isotope": "63Cu", "quadrupole_coupling_size_MHz": 22.8, "highest_NQR_line_MHz": 11.5}, "Cu2": {"Vzz_1e21_V_per_m2": 6.09, "asymmetry": 0.13, "Vzz_axis": "along a", "isotope": "63Cu", "quadrupole_coupling_size_MHz": 32.4, "highest_NQR_line_MHz": 16.2}, "Ga": {"Vzz_1e21_V_per_m2": 9.35, "asymmetry": 0.07, "isotope": "69Ga", "quadrupole_coupling_size_MHz": 38.7, "highest_NQR_line_MHz": 19.3}}}, "ground_state": {"method": "r²SCAN", "program": "dft", "energy_above_hull_meV_per_atom": 73, "magnetic_order": "none"}, "notes_on_the_results": {"notes": ["By Löwdin's projections, Cu1's d orbitals hold 9.66 electrons, and dxy + dx²−y² − (dxz + dyz)/2 − dz² is −0.02, with z along the axis of Vzz; Cu2's d orbitals hold 9.68 electrons, and dxy + dx²−y² − (dxz + dyz)/2 − dz² is −0.03, with z along the axis of Vzz. These counts move charge from anions to cations, so they compare only between sites with like neighbours, and to about 0.03 electron. A positive imbalance makes Vzz more positive, but uneven p orbitals, which aren't counted, often outweigh it.", "At Zr1, Zr2 and Ga, a coarser mesh of k-points may change the gradient by up to a quarter, or by 0.04 × 10²¹ V/m² where it is small."]}, "run_times": {"this_property": ["r²SCAN single point with electric field gradients, 2 runs (12 atoms): 13 s (504 k-points) and 26 s (1,152 k-points) on 16 vCPUs (AMD EPYC).", "r²SCAN single point (12 atoms, 504 k-points): 18 s on 16 vCPUs (AMD EPYC).", "Together these used 15 vCPU-minutes."]}}